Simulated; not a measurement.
{"formula": "K2PbF4", "space_group": "Pbam", "property": "refractive index and optical absorption", "method": {"name": "r²SCAN with spin–orbit coupling, by independent particles, with the shift that would give HSE06's gap without the coupling, and without excitons, local fields or phonons", "program": "dft", "known_error": "In our tests it missed 15 measured gaps of compounds of Tl, Pb or Bi by 0.4 eV on average, mostly too low, and eight refractive indices were 4% too high."}, "notes": ["Each transition is smeared by 0.1 eV, which limits how well an onset is placed.", "In our tests on five halides of Tl or Pb, HSE06's gap with the coupling was 0.4 to 1.0 eV narrower than the measured one.", "The remaining notes are on the crystal's structure and ground state.", "Without spin–orbit coupling, the gap in r²SCAN of a halide of Tl or Pb is typically about 10% too narrow.", "With spin–orbit coupling a gap in r²SCAN is usually too narrow, so it needn't be nearer the real one than the gap without."], "structure": {"cell": {"a": 6.491, "b": 10.752, "c": 3.853}, "sites": [["K", "4g", 0.0642, 0.3168, 0], ["Pb", "2b", 0, 0, 0.5], ["F", "4g", 0.2309, 0.0433, 0], ["F", "4h", 0.1539, 0.7953, 0.5]], "relaxed_in": "r²SCAN", "starting_structure": "a calculated one from the Alexandria database"}, "values": {"refractive_index_at_long_wavelengths": 1.58, "electronic_permittivity": 2.49, "refractive_index_at_589_nm": 1.6, "refractive_index_at_589_nm_by_polarisation": {"along a": 1.59, "along b": 1.6, "along c": 1.61}, "birefringence_at_long_wavelengths": 0.024, "birefringence_at_589_nm": 0.025, "abbe_number": 35, "onset_of_direct_absorption_at_1_per_μm_eV": 5.46, "onset_above_band_gap_eV": 0.68, "onset_of_direct_absorption_at_10_per_μm_eV": 5.49, "direct_absorption_at_589_nm_per_μm": 0, "efficiency_of_an_ideal_solar_cell_0.5_μm_thick_by_direct_absorption_percent": 0.0}, "ground_state": {"method": "r²SCAN", "program": "dft", "energy_above_hull_meV_per_atom": 14, "magnetic_order": "none"}, "notes_on_the_results": {"notes": ["Every transition is moved up by 0.97 eV, which without the coupling would make the least direct gap 5.77 eV, as in HSE06. The coupling narrows r²SCAN's least direct gap by 0.32 eV, to 4.49 eV, which the shift makes 5.46 eV. It narrows r²SCAN's band gap by 0.32 eV, and the same change turns the 5.10 eV in HSE06 into 4.78 eV.", "The polarisations' onsets lie close together: their spread, from where one reaches 1 per μm to where all do, is 0.06 eV.", "Up to 12 eV, the mean ε₂, smoothed by 0.1 eV, has peaks of 3.5 at 5.8 eV, 3.3 at 7.3 eV and 2.0 at 9.3 eV.", "Without the coupling, by the same functional and shift, absorption would reach 1 per μm at 5.77 eV, which is 0.67 eV above its band gap of 5.10 eV; the spread between polarisations would be 0.35 eV; the index at 589 nm would be 1.58; the Abbe number would be 40.5; a film's efficiency would be 0.0%."]}, "run_times": {"this_property": ["r²SCAN single point (14 atoms, 36 k-points): 7 s on 4 vCPUs (AMD EPYC).", "HSE06 single point with band energies (14 atoms, 30 k-points, bands at 8 k-points): 36 s on 16 vCPUs (AMD EPYC).", "r²SCAN+SOC single point with band energies (14 atoms, 36 k-points, with a search for the band edges over many further k-points): 11 s on 16 vCPUs (AMD EPYC).", "r²SCAN+SOC single point with independent-particle optics (14 atoms, 120 k-points, 3,240-point k-mesh for the optics, 226 bands): 11 min on 16 vCPUs (AMD EPYC).", "r²SCAN single point with independent-particle optics (14 atoms, 120 k-points, 3,240-point k-mesh for the optics, 113 bands): 62 s on 16 vCPUs (AMD EPYC).", "r²SCAN single point with independent-particle optics (14 atoms, 60 k-points, 30-point k-mesh for the optics, 113 bands, k·p interpolation between the k-points): 42 s on 4 vCPUs (AMD EPYC).", "Together these used 3.4 vCPU-hours."]}}